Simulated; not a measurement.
{"material": "amorphous B₄₅N₄₅H₁₀ at 2.559 g/cm³", "nominal_atomic_percent": {"B": 45.0, "H": 10.0, "N": 45.0}, "how_its_cells_were_made": "Learned potentials (NEPs) cooled 6 melts of about 108 atoms (starting temperature 4000 K) at 8.8 to 35 K/ps, at the stated density. Of several coolings of each, the amorphous one of lowest energy was annealed by the learned potential PET-MAD. The amorphous ones were 4 from NEP89. VASP, in r²SCAN+rVV10 without spin, then relaxed each glass's atoms at 0 K. Springs hindered gas molecules from forming while it was hot. The density is an input. So fast a quench leaves far more dangling bonds than a real film has, and the composition may really crystallise or unmix.", "cell": "Number 3 of 4. One cell's values scatter about the glass's.", "atoms_in_the_cell": {"B": 48, "H": 11, "N": 49}, "structure": {"method": "A learned potential's quench, last relaxed in r²SCAN+rVV10 by our DFT code.", "cubic_cell_side_angstrom": 9.241, "positions_angstrom": {"B": [[6.59, 5.44, 1.17], [5.97, 1.98, 0.11], [2.41, 0.1, 8.82], [2.6, 5.86, 4.65], [2.44, 2.19, 2.56], [8.87, 4.31, 1.69], [6.5, 4.79, 3.15], [4.53, 8.29, 7.79], [4.76, 6.58, 3.44], [5.38, 2.36, 2.71], [4.27, 6.16, 1.86], [1.61, 4.12, 3.46], [3.16, 2.69, 6.0], [6.03, 1.41, 6.95], [7.39, 4.95, 6.29], [3.83, 7.79, 5.39], [0.35, 7.57, 3.67], [3.96, 4.08, 3.91], [5.63, 3.36, 5.1], [8.14, 2.09, 0.99], [4.57, 3.83, 0.98], [1.64, 6.01, 2.1], [0.42, 8.65, 7.18], [0.01, 0.57, 4.82], [2.08, 6.85, 6.92], [7.04, 7.86, 1.08], [7.29, 6.92, 4.3], [4.25, 9.07, 3.21], [2.56, 2.41, 0.91], [9.08, 2.44, 3.3], [7.55, 8.83, 6.05], [1.55, 1.86, 7.71], [2.42, 7.03, 0.09], [9.12, 3.56, 8.38], [0.06, 5.32, 4.78], [7.62, 0.4, 8.38], [3.02, 0.37, 6.41], [4.79, 4.48, 6.45], [0.1, 8.44, 0.42], [4.2, 6.09, 7.98], [8.61, 0.17, 2.5], [4.43, 8.85, 0.98], [9.05, 3.0, 5.78], [3.22, 3.75, 8.18], [6.64, 6.56, 8.2], [9.08, 6.06, 7.51], [4.63, 1.36, 4.81], [2.38, 7.96, 1.93]], "H": [[6.16, 0.18, 1.9], [1.79, 1.32, 3.05], [8.98, 6.32, 1.17], [2.1, 4.96, 2.47], [5.1, 3.06, 7.82], [5.88, 8.21, 4.99], [0.94, 1.3, 0.49], [1.27, 4.62, 7.35], [8.68, 1.68, 7.36], [0.73, 5.36, 0.28], [6.66, 1.47, 4.96]], "N": [[7.25, 1.33, 0.13], [3.29, 1.38, 5.44], [6.89, 8.13, 5.03], [2.94, 6.55, 1.32], [0.06, 2.49, 7.28], [1.6, 8.26, 0.46], [5.88, 1.85, 5.51], [2.77, 6.87, 5.65], [8.73, 3.3, 0.46], [0.47, 4.82, 7.95], [0.44, 5.59, 1.26], [5.86, 8.63, 1.34], [1.5, 7.24, 2.92], [7.42, 4.67, 2.03], [1.47, 4.99, 4.63], [6.84, 0.27, 7.17], [4.12, 3.63, 5.5], [4.39, 7.95, 4.09], [2.84, 6.61, 8.08], [4.23, 4.69, 7.71], [5.49, 2.16, 8.0], [8.52, 4.34, 5.55], [7.6, 5.99, 7.28], [8.73, 6.55, 4.27], [8.87, 8.93, 8.44], [3.26, 3.52, 0.36], [8.36, 8.36, 1.5], [8.37, 1.59, 2.33], [4.11, 8.69, 6.51], [0.37, 3.63, 2.82], [4.89, 1.17, 3.43], [1.78, 1.55, 9.23], [3.78, 5.52, 3.89], [0.03, 9.01, 3.66], [8.94, 9.15, 6.03], [5.37, 2.59, 1.28], [5.1, 5.14, 1.2], [5.27, 6.99, 7.9], [1.87, 0.34, 7.33], [3.46, 8.97, 2.04], [7.06, 6.57, 0.36], [5.6, 3.59, 3.58], [6.26, 6.11, 3.72], [6.12, 4.42, 6.01], [0.69, 7.13, 7.13], [9.21, 2.03, 4.72], [2.53, 2.89, 7.26], [2.86, 3.3, 3.37], [3.91, 8.99, 8.91]]}}, "density": {"method": "It's an input.", "g_per_cm3": 2.56}, "pressure": {"method": "The static pressure at that density, in r²SCAN+rVV10 by our DFT code.", "known_error": "It was within 1.5 GPa of VASP's in 19 films. It depends on the quench, and isn't a prediction of a deposited film's stress.", "gpa": 8.0}, "thermal_conductivity": {"method": "Calculated by the harmonic theory of Allen and Feldman, in r²SCAN+rVV10 without spin, by our plane-wave PAW DFT code. That relaxed the cell's atoms again at its volume, to 0.003 eV/Å, and found its force constants by perturbation theory, at 500 eV and the k-point (¼, ¼, ¼). They were interpolated to 4×4×4 wavevectors, with the long-ranged forces of the Born charges. A mode's diffusivity sums its couplings to the others by the heat flux, and we gave that sum's delta function a Gaussian's standard deviation of 2.4 meV, which is four spacings of the lower half of the modes. The modes have Bose–Einstein statistics, and the structure is frozen at every temperature. Anharmonicity, the long free paths of sound waves, any electrons' heat and a film's interfaces are left out.", "known_error": "It failed its check, and can read far too low. For 17 films of silicon nitride, silicon and carbon at room temperature, it gave a median 0.7 of the measured value, and 0.4 to 1.0 for eight in ten. It told them apart no better than one constant does. Hydrogenated silicon came out at a third of the measured value, and a bulk diamond-like carbon at under a tenth. Three carbon films read 0.8 to 1.5 at room temperature, and 0.4 to 0.9 at 100 K.", "cautions": ["Some of these results are doubtful; see the notes after them."], "at_300_k_w_per_m_k": 1.7, "along_x_y_and_z_at_300_k_w_per_m_k": [1.61, 1.69, 1.8], "by_temperature_w_per_m_k": {"100 K": 0.437, "150 K": 0.782, "200 K": 1.12, "250 K": 1.43, "300 K": 1.7, "400 K": 2.11, "500 K": 2.39, "600 K": 2.59}, "notes_on_the_results": {"cautions": ["In this cell, halving or doubling the Gaussian changes the value at 100 K by 19%."]}}, "dielectric_response": {"method": "Perturbation theory in r²SCAN+rVV10 by our DFT code, on a shifted 2×2×2 mesh, with the ions' part from the harmonic modes at Γ. One soft mode can dominate that part in a cell.", "known_error": "These weren't checked against measurements, and defect levels in a quenched cell's gap can inflate them. In 16 cells the electronic constant was a median 7% above that of a method in VASP, and the static one 11%.", "electronic_dielectric_constant": 4.5, "static_dielectric_constant": 7.24, "mean_born_charges_e": {"B": 2.13, "H": 0.3, "N": -2.15}}, "notes_on_the_results": {"remarks": ["2 of the 6 melts ended with crystallites or stacked layers, and are left out."]}, "run_times": ["r²SCAN+rVV10 relaxation, perturbation theory with a field and Allen–Feldman sums in our DFT code (108 atoms): 441 s on 16 vCPUs (AMD EPYC)."]}